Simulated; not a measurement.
{"formula": "YCuIn", "space_group": "Pmma", "property": "plasma frequency and Fermi velocity", "method": {"name": "r²SCAN", "program": "The DFT code and BoltzTraP2 26.3.1", "known_error": "In our tests on 28 metals, its plasma frequencies missed the measured ones by 13% in the median and were mostly too high, most of all in the magnets Fe and FeSn, at 1.7 and 2.6 times the measured."}, "notes": ["BoltzTraP2 interpolated the bands from 1683 irreducible k-points. The sums over the Fermi surface are at 300 K, without spin–orbit coupling. The plasma frequency is Drude's, unscreened. All electrons are taken to have one mean free path λ, which isn't calculated. Correlations that make electrons heavier are left out."], "structure": {"cell": {"a": 13.084, "b": 3.886, "c": 7.485}, "sites": [["Y", "2e", 0.25, 0, 0.1477], ["Y", "4i", 0.0454, 0, 0.7685], ["Cu", "2e", 0.25, 0, 0.5576], ["Cu", "4j", 0.0898, 0.5, 0.0562], ["In", "2f", 0.25, 0.5, 0.8087], ["In", "4j", 0.1223, 0.5, 0.4268]], "relaxed_in": "r²SCAN", "starting_structure": "a calculated one from the Alexandria database"}, "values": {"plasma_frequency_eV": 3.45, "rms_fermi_velocity_1e5_m_per_s": 4.5, "resistivity_times_mean_free_path_1e-16_ohm_m2": 20.1, "lowest_plasma_frequency_eV": 2.02, "highest_plasma_frequency_eV": 5.13, "resistivity_times_mean_free_path_along_best_axis_1e-16_ohm_m2": 9.59, "resistivity_times_mean_free_path_along_worst_axis_1e-16_ohm_m2": 48.6}, "ground_state": {"method": "r²SCAN", "program": "dft", "energy_above_hull_meV_per_atom": 26, "magnetic_order": "none"}, "notes_on_the_results": {"notes": ["The plasma frequency is 5.13 eV along b, 2.32 along c and 2.02 along a, with a root mean square of 3.45. On their own k-mesh, these sums have 0.48 states per eV and atom at the Fermi level.", "The resistivity times λ is 9.59 × 10⁻¹⁶ Ω m² along b, 40.6 along c and 48.6 along a, with a harmonic mean of 20.1.", "The remaining notes are on the crystal's structure and ground state.", "The crystal lies 26 meV per atom above another structure of this formula, one from the Materials Project in space group P-62m."]}, "run_times": {"this_property": ["r²SCAN single point with band energies, 11 runs (18 atoms, 150 k-points): from 25 s (bands at 48 k-points) to 90 s (bands at 652 k-points) on 16 vCPUs, summing to 10 min.", "BoltzTraP2, band interpolation and Boltzmann transport, 5 runs (18 atoms): from 3 s (12 bands, 48 irreducible k-points) to 21 s (12 bands, 1,683 irreducible k-points) on 4 vCPUs (AMD EPYC), summing to 39 s.", "Together these used 2.8 vCPU-hours."]}}